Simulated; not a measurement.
{"formula": "ZrSnGe2O7", "space_group": "C2", "property": "surface energy and band edges", "of": {"face": "(0 0 1)", "terminations": ["O, with Ge at 0.33 Å beneath it as cut", "Ge, with 2 O at 0.88 Å beneath it as cut"]}, "method": {"name": "r²SCAN on a slab", "program": "dft"}, "notes": ["The cut breaks 9.6 Ge–O (1.75 to 1.77 Å) bonds per nm², for the two new faces together.", "The slab's two sides differ, so its energy and stress are their means, and any pair of numbers is in the order of the terminations.", "The slab is bare and stoichiometric. A learned potential (PET-OMat) chose its cut and starting positions, from which r²SCAN relaxed it, with its middle held.", "The values leave out spin–orbit coupling.", "The remaining notes are on the crystal's structure and ground state.", "The gap in r²SCAN is typically 20 to 30% too narrow, by our tests."], "caution": "Some of these results are doubtful; see the notes after them.", "structure": {"cell": {"a": 7.2, "b": 8.723, "c": 4.869, "beta": 100.3}, "sites": [["Zr", "2a", 0, 0, 0], ["Sn", "2a", 0, 0.4004, 0], ["Ge", "4c", 0.2196, 0.6837, 0.432], ["O", "2b", 0, 0.6179, 0.5], ["O", "4c", 0.1255, 0.1995, 0.2478], ["O", "4c", 0.1892, 0.849, 0.2248], ["O", "4c", 0.1984, 0.0336, 0.7517]], "relaxed_in": "r²SCAN", "starting_structure": "a calculated one from the Open Quantum Materials Database", "slab": {"atoms": 110, "thickness_A": 24.0, "surface_cell": {"a": 7.2, "b": 8.72, "gamma": 90.0}}}, "values": {"mean_surface_energy_J_per_m2": null, "ionisation_energy_eV": null, "electron_affinity_eV": null}, "ground_state": {"method": "r²SCAN", "program": "dft", "energy_above_hull_meV_per_atom": 94, "magnetic_order": "none"}, "notes_on_the_results": {"notes": ["More than 3.5 Å below the face, neighbouring atoms move 0.5 Å against each other as the slab relaxes, so it may no longer be a piece of this crystal. So its figures are unreliable, and none is given as a value."], "on_the_method": {"known_error": "None applies, since it gives no value."}}, "run_times": {"this_property": ["The learned potential PET-OMat, first guess at the structure, which DFT may not use (11 atoms): 11 s on 4 vCPUs (AMD EPYC).", "The learned potential PET-OMat, screening and relaxations of candidate slabs, 5 runs (at most 128 atoms): from 1.9 min (1 face) to 7.4 min (12 faces) on 16 vCPUs (AMD EPYC), summing to 16 min.", "r²SCAN single point, 21 runs: from 17 s (33 atoms, 20 k-points, cell with vacuum) to 5.3 min (55 atoms, 80 k-points, cell with vacuum) on 16 vCPUs, summing to 31 min.", "r²SCAN single point, 7 runs: from 15 s (11 atoms, 84 k-points) to 57 s (33 atoms, 6 k-points, cell with vacuum) on 4 vCPUs, summing to 3.0 min.", "r²SCAN relaxation in a fixed cell, 4 runs (cell with vacuum): from 17 s (33 atoms, 8 k-points, 7 steps) to 3.0 min (110 atoms, 6 k-points, 11 steps) on 16 vCPUs, summing to 4.5 min.", "r²SCAN single point with band energies, 2 runs (cell with vacuum): 39 s (55 atoms, 15 k-points, bands at 22 k-points) and 2.3 min (110 atoms, 9 k-points, bands at 20 k-points) on 16 vCPUs (AMD EPYC).", "r²SCAN single point with band energies, 2 runs (11 atoms, bands at 1 k-point): 11 s (36 k-points) and 11 s (54 k-points) on 4 vCPUs (Intel Xeon).", "HSE06 single point with band energies (11 atoms, 36 k-points, bands at 5 k-points): 16 s on 16 vCPUs (Intel Xeon).", "HSE06 single point (33 atoms, 6 k-points, cell with vacuum): 38 s on 16 vCPUs (AMD EPYC).", "Together these used 15 vCPU-hours.", "These runs were for 7 cuts of its faces together."]}}